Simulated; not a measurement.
{"formula": "FeCr2O4", "space_group": "I4_1/amd", "property": "the thermal expansion, the Grüneisen parameter, and the volume and bulk modulus when warm", "method": {"name": "quasi-harmonic phonons, starting from the crystal as relaxed in r²SCAN+U (U = 2.5 eV on Fe and 1 eV on Cr)", "program": "The DFT code; the learned potential PET-OMat", "settings": {"functional": "r2SCAN+U", "axes": false}, "run_in": "r²SCAN+U", "by_quantity": ["bulk modulus: r²SCAN+U, Reuss's bound at 300 K", "Grüneisen parameter: r²SCAN+U, quasi-harmonic to first order, at 300 K", "heat capacity: r²SCAN+U, quasi-harmonic to first order, at constant pressure, with the electrons' part, if any, at 300 K", "linear thermal expansion: r²SCAN+U, quasi-harmonic to first order, at 300 K; a mean over directions", "mean linear thermal expansion: r²SCAN+U, quasi-harmonic to first order; a mean over directions"], "in_general": "Phonons at a few wavevectors are calculated with the crystal pulled and pushed, after relaxing it in the chosen functional. Grüneisen's relation gives the expansion, at the volume of 0 K. Further anharmonicity and magnetic disorder are left out. For 50 simple crystals at 300 K, PBEsol and r²SCAN were typically 5–10% off measurement, and one time in ten a quarter off (Adachi, 2009; Corruccini and Gniewek, 1961; others). The DFT code gives the forces and stresses. Our own scripts take the compliance and the phonons by finite differences, and sum over the modes. Learned potentials, on structures that they relaxed, usually guide the choice of wavevectors and swelling.", "caveats": ["Learned potentials only chose its wavevectors and screened its stability.", "This first-order formula was chosen here over the full quasi-harmonic one because it matched measured expansions better, and this crystal may have been among those compared."]}, "structure": {"origin_choice": 2, "cell": {"a": 5.895, "c": 8.522}, "sites": [["Fe", "4a", 0, 0.75, 0.125], ["Cr", "8d", 0, 0, 0.5], ["O", "16h", 0, 0.0228, 0.2658]], "relaxed_in": "r²SCAN+U (U = 2.5 eV on Fe and 1 eV on Cr)", "starting_structure": "a measured one from the Crystallography Open Database"}, "values": {"mean_linear_thermal_expansion_at_300_K_by_r²SCAN+U_in_10⁻⁶/K": 5.2, "mean_linear_thermal_expansion_from_300_to_1000_K_by_r²SCAN+U_in_10⁻⁶/K": 6.7, "mean_Grüneisen_parameter_at_300_K_by_r²SCAN+U": 1.02, "thermal_pressure_coefficient_at_300_K_by_r²SCAN+U_in_MPa/K": 2.91, "Reuss_bulk_modulus_at_300_K_by_r²SCAN+U_in_GPa": "186.9 (and 193.1 at 0 K without vibrations)", "heat_capacity_at_constant_pressure_at_300_K_by_r²SCAN+U_in_J/(K·mol_of_atoms)": 18.5, "volume_at_300_K_with_vibrations_by_r²SCAN+U_in_Å³_per_atom": "10.67 (and 10.58 without them)", "mean_linear_thermal_expansion_at_300_K_in_the_full_quasi-harmonic_approximation_by_r²SCAN+U_in_10⁻⁶/K": 5.2, "share_of_the_positive_part_of_the_expansion_at_300_K_that_modes_with_a_negative_Grüneisen_parameter_cancel_by_r²SCAN+U_in_%": 8}, "notes_on_the_results": {"notes": ["Thermal expansion, quasi-harmonic to first order, in the DFT code with r²SCAN+U. The phonons are frozen waves at 2 special wavevectors, in supercells of up to 56 atoms, with the crystal pulled and pushed by up to 0.8%. As a check, a set that samples the zone more coarsely (one special wavevector, in a supercell of 28 atoms) gives a mean coefficient of 5.2 × 10⁻⁶/K and a mean Grüneisen parameter of 1.03. Both sets were chosen by the learned potential PET-OMat, which gives 8.1 × 10⁻⁶/K for the mean coefficient, on a structure that the potential relaxed and DFT didn't.", "At 300 K the mean linear coefficient is 5.2 × 10⁻⁶/K. The mean coefficient is 0.9 at 100 K, 3.5 at 200 K, 6.0 at 400 K, 6.5 at 500 K, 7.0 at 700 K, 7.2 at 1000 K and 7.4 at 1300 K, and averages 6.7 from 300 to 1000 K. The modes and the stiffness are kept as at 0 K, so a real crystal's coefficient usually rises further when hot.", "At 300 K the coefficient is the mean Grüneisen parameter, 1.02, times the heat capacity, 2.86 J/(K cm³), over three times the bulk modulus, 188.3 GPa by Reuss's bound, all at the volume that zero-point motion gives at 0 K. The first two multiply to the thermal pressure coefficient, by which the pressure rises at fixed volume: 2.91 MPa/K. The full quasi-harmonic approximation, which lets the crystal soften as it swells and here, as a simplification, takes each frequency as a straight line in the strain, gives 5.2 × 10⁻⁶/K, and in insulators tends to overshoot.", "The lowest third of the modes, at 193 cm⁻¹ on average and with 43% of their kinetic energy on Cr, have a Grüneisen parameter of 0.56, and add 1.2 × 10⁻⁶/K to the mean coefficient. For the middle third (419 cm⁻¹, 66% on O) those are 1.30 and 2.2, and for the highest (564 cm⁻¹, 88% on O) 1.40 and 1.8. In the coarser set of wavevectors the parameters differ from these by up to 0.11, and the frequencies by up to 5%. Modes with a negative Grüneisen parameter cancel 8% of what the rest adds. In the coarser set that share is 7%.", "Zero-point motion changes the static crystal's volume by +0.72%, and warming to 300 K by a further +0.20%, which makes 10.67 Å³ per atom. That takes the bulk modulus from the static crystal's 193.1 GPa to 186.9. The heat capacity at 300 K is 18.4 J/(K·mol of atoms) at constant volume, and 18.5 at constant pressure.", "The calculated modes' frequencies follow, in cm⁻¹ at the volume of 0 K, with each one's Grüneisen parameter under an even pressure in brackets. At q = (1/2, 0, 1/2), which stands for 50.0% of the zone: 88 (−1.62), 101 (−0.62), 118 (0.86), 141 (0.52), 146 (1.58), 176 (1.52), 186 (−0.74), 200 (1.24), 212 (1.04), 254 (1.41), 255 (0.93), 273 (0.53), 277 (0.53), 280 (0.98), 307 (0.76), 363 (0.98), 368 (1.05), 412 (1.80), 415 (1.57), 425 (1.58), 438 (1.60), 440 (0.96), 443 (1.20), 444 (1.27), 445 (1.54), 451 (1.42), 451 (1.23), 452 (1.43), 467 (1.38), 470 (1.34), 508 (1.40), 523 (1.54), 532 (1.38), 533 (1.55), 554 (1.57), 575 (1.30), 575 (1.69), 577 (1.34), 618 (1.39), 627 (1.12), 663 (1.22), 680 (1.19). At q = (1/2, 0, 0), which stands for 50.0% of the zone: 77 (−1.59), 107 (−0.36), 133 (0.28), 155 (0.29), 158 (1.98), 168 (1.47), 183 (1.18), 203 (−0.42), 220 (0.58), 223 (0.77), 227 (1.22), 269 (0.80), 279 (0.88), 307 (0.92), 348 (1.04), 351 (0.88), 356 (0.90), 407 (1.74), 419 (1.36), 425 (1.55), 434 (1.69), 436 (1.14), 442 (1.31), 444 (1.43), 449 (1.37), 450 (1.41), 450 (1.32), 456 (1.21), 464 (1.43), 466 (1.39), 522 (1.14), 524 (1.53), 526 (1.59), 541 (1.75), 560 (1.39), 562 (1.69), 575 (1.29), 577 (1.32), 623 (1.32), 631 (1.25), 660 (1.18), 671 (1.22). Here q is in the reciprocal axes of the conventional cell.", "In DFT the crystal is stable at the wavevectors that were calculated, near the volume that zero-point motion gives it, and hasn't been tested elsewhere. It is stable throughout the zone in the learned potential PET-OMat, on a structure that the potential relaxed and DFT didn't. Left out are defects, melting and other changes of phase, and any anharmonicity beyond the modes' shift with strain. The spins keep their order at 0 K, so what its loss does to the volume, which makes Invar and other magnets shrink, is left out too."]}, "run_times": {"this_calculation": ["The learned potential PET-OMat, relaxation, and quasi-harmonic phonons in supercells (14-atom unit cell): 82 s on 4 vCPUs (AMD EPYC).", "r²SCAN+U single point, 12 runs (14 atoms, 144 k-points, spin-polarised): 30 to 47 s each on 4 vCPUs (Intel Xeon), summing to 8.4 min.", "r²SCAN+U single point, 54 runs (spin-polarised): from 98 s (28 atoms, 72 k-points) to 25 min (56 atoms, 48 k-points) on 16 vCPUs, summing to 4.9 h.", "Together these used 79 vCPU-hours."]}}